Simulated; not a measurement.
{"material": "amorphous SiO₂/largely crystalline HfO₂ with an oxide layer of 75% Ga and 25% Mo", "family": "dipole layers between amorphous silica and largely crystalline hafnia", "design": {"dopant": "Mo", "codopant": "Ga", "share": 75}, "added_cations_1e14_per_cm2": {"Ga": 5.44, "Mo": 1.81}, "method": "Learned potentials made this structure. NEP89 quenched the two films, and PET-MAD relaxed them, and then, with every mass set to 25 u, melted the middle of the stack at 5000 K, held it at 3200 K for 4.5 ps, cooled it to 1400 K in 9 ps and then to 100 K, and relaxed it. r²SCAN at 500 eV (PAW, Γ point, dipole correction) then relaxed it for up to 12 steps, towards 0.12 eV/Å. Atoms tagged 0 stayed where the potentials put them, and those tagged 2 moved as one body. The undoped stacks' and crystalline oxides' values were calculated beforehand in the DFT code, with the same PAW files. A threshold shift is the vacuum step of a blank, which is the same stack with a layer of HfO₂, less this stack's.", "check_against_measurements": "This method missed its check: for six elements, differences between mean shifts were 0.32 V off, where 0.25 was allowed and predicting no change gives 0.44. That supports a large change's direction, and not its size. The other quantities are unchecked. No measured shift was compared for Ga. No measured shift was compared for Mo.", "limits": "There is no silicon channel, gate metal or fixed charge, and the layer was put at the interface by hand. The potentials have no explicit long-range electrostatics. PET-MAD's energies favour large dipoles more than r²SCAN's do, so it probably exaggerates differences between layers. The slab's free faces can set its gap. The melt's height is fixed by an assumed volume for each oxide, which the added thickness mostly repeats.", "note": "This is one small glass. Its step scatters from glass to glass by 0.6 to 1.2 V, depending on the layer, so only the mean of many is a prediction. A state's shares are as the DFT code divides it among the atoms, and another division would give other shares.", "zero_of_the_shifts": "The blank only adds HfO₂ to HfO₂, which should shift nothing, yet its vacuum step lies 0.26 ± 0.05 V from that of the stack with no layer, for an unknown cause. So the zero of these shifts is unsure by about that much, and those from the blank were mostly more negative than the measured ones.", "threshold_shift_of_all_cells_V": {"mean": 0.204, "standard_error": 0.068, "cells": 126, "mean_from_the_stack_with_no_layer": 0.467}, "r2SCAN": {"vacuum_step_hafnia_less_silica_eV": -0.766, "slab_gap_eV": 2.863, "highest_filled_state_shares": {"O": 0.94, "Si": 0.0, "Hf": 0.01, "Ga": 0.05, "Mo": 0.0}, "lowest_empty_state_shares": {"O": 0.4, "Si": 0.0, "Hf": 0.03, "Ga": 0.01, "Mo": 0.56}, "threshold_shift_V": -0.288, "largest_force_left_eV_per_angstrom": 0.261, "dopants": {"Ga": {"effective_coordination_number": 3.76, "oxygen_bond_angstrom": 1.845, "share_of_its_oxygens_on_Si": 0.0, "share_of_its_oxygens_on_Hf": 0.59}, "Mo": {"effective_coordination_number": 4.07, "oxygen_bond_angstrom": 1.787, "share_of_its_oxygens_on_Si": 0.0, "share_of_its_oxygens_on_Hf": 0.56}}, "Si_O_Si_bridges": 48, "oxygens_on_one_Si": 0, "O_O_bonds": 0}, "structure_from_the_learned_potentials": {"cell_angstrom": [10.5, 10.5, 29.0], "elements": "O Si O O O Si Si Si Si O O Si O O Si O O Si O O O Si O O O O O Si Si Si O O O O O Si O Si O Si O O O Si Si O O O Si Si O O Si O Si O O O O O O Si O O Si O O O O O O Si Hf O O Hf O Hf O Hf O O Hf O Hf O O O O O Hf Hf Hf O O Hf O O O Hf O Hf O Hf O O O O Hf Hf Hf Hf O Hf O O O Hf O O O O O Hf O Hf O O O O Hf O O O O Hf O O O O O Hf O O Ga O Ga O Mo Ga O O O O O Ga Ga O O Ga O O O O O O Mo", "tags": "00010110100001111010110111100011010001011100000110011110100001100101011122221121112222111111222122112222111122111222211221212211111221112122221111111111111111111111111", "positions_angstrom": [[9.705, 2.914, 5.139], [5.353, 4.503, 6.55], [2.316, 9.972, 5.664], [6.151, 3.699, 10.448], [0.91, 6.389, 7.48], [9.205, 6.253, 11.66], [5.288, 10.429, 11.509], [0.956, 6.766, 5.881], [1.617, 7.039, 11.482], [6.154, 0.969, 7.746], [7.594, 1.298, 5.578], [10.492, 2.656, 8.29], [0.578, 3.699, 7.194], [7.652, 8.623, 10.145], [4.947, 2.656, 10.742], [1.542, 7.267, 9.87], [2.175, 10.12, 10.052], [9.18, 1.547, 5.916], [5.32, 10.064, 9.926], [6.654, 5.392, 6.171], [1.099, 3.63, 11.511], [2.312, 9.882, 11.642], [1.204, 1.643, 8.668], [0.944, 0.181, 12.277], [8.099, 7.279, 12.338], [5.616, 1.517, 11.696], [9.148, 4.629, 11.901], [7.882, 5.614, 7.176], [3.874, 9.891, 6.201], [2.011, 6.292, 8.666], [0.144, 6.812, 12.068], [6.385, 6.286, 9.803], [5.508, 2.968, 6.033], [2.609, 5.795, 11.746], [10.183, 0.298, 5.566], [0.75, 9.684, 6.13], [4.953, 0.424, 5.498], [7.724, 7.172, 9.438], [9.308, 1.839, 7.514], [2.417, 4.393, 10.958], [10.13, 0.05, 9.992], [3.68, 3.464, 11.313], [0.666, 5.363, 5.058], [6.073, 1.426, 6.18], [3.725, 6.947, 6.363], [9.153, 5.271, 6.332], [5.13, 4.514, 8.171], [2.231, 4.817, 9.374], [10.02, 3.419, 11.226], [10.303, 4.247, 5.873], [4.221, 5.457, 5.906], [9.876, 3.341, 9.613], [0.979, 0.093, 9.068], [8.88, 9.881, 12.186], [6.314, 4.751, 9.256], [3.804, 10.355, 7.765], [9.561, 1.962, 11.824], [2.442, 7.147, 5.427], [4.506, 8.368, 6.126], [0.769, 9.697, 7.763], [0.193, 8.203, 5.664], [7.737, 8.782, 11.777], [6.324, 9.436, 12.268], [7.91, 7.113, 7.827], [4.909, 0.551, 8.715], [2.201, 8.372, 12.134], [7.689, 4.542, 8.398], [4.383, 1.916, 9.408], [3.37, 6.848, 7.959], [3.786, 10.306, 12.094], [9.027, 6.433, 10.058], [9.931, 0.414, 11.546], [0.905, 6.57, 23.504], [0.897, 2.568, 21.936], [0.905, 5.093, 22.12], [4.403, 1.316, 23.516], [1.192, 0.733, 19.036], [2.664, 9.997, 18.289], [2.655, 5.42, 23.936], [0.802, 2.678, 19.778], [5.922, 7.903, 15.865], [10.254, 2.593, 17.569], [6.152, 3.979, 22.41], [6.155, 0.168, 23.942], [0.901, 1.313, 23.516], [7.901, 10.347, 22.122], [6.118, 3.787, 20.251], [2.273, 3.849, 16.019], [2.659, 6.445, 19.878], [4.701, 6.264, 18.034], [6.184, 5.006, 18.476], [4.522, 2.424, 19.833], [7.904, 6.569, 23.507], [4.4, 7.817, 21.928], [0.903, 10.348, 22.114], [9.63, 4.876, 18.346], [2.652, 2.61, 23.89], [7.898, 2.569, 21.93], [2.686, 1.016, 14.169], [9.814, 10.378, 18.882], [6.156, 7.859, 23.884], [7.902, 1.318, 23.514], [4.404, 10.344, 22.127], [2.653, 3.978, 22.414], [9.539, 3.818, 20.27], [9.615, 1.336, 20.224], [4.1, 0.641, 19.099], [9.745, 6.506, 19.585], [6.153, 9.231, 22.412], [9.652, 9.234, 22.4], [6.132, 10.316, 18.665], [3.898, 0.608, 15.592], [7.658, 8.87, 18.208], [4.404, 6.564, 23.511], [2.647, 7.862, 23.881], [9.646, 2.614, 23.892], [7.899, 7.819, 21.921], [1.049, 7.501, 19.839], [2.723, 3.205, 20.269], [9.654, 5.424, 23.934], [4.402, 5.093, 22.121], [8.013, 0.936, 18.3], [9.654, 7.864, 23.871], [4.422, 7.404, 19.834], [4.4, 2.565, 21.931], [2.652, 9.23, 22.406], [5.14, 3.152, 17.984], [6.266, 1.228, 20.095], [7.891, 3.715, 18.257], [6.203, 8.967, 20.304], [7.875, 7.578, 19.778], [9.654, 0.17, 23.932], [6.153, 5.418, 23.935], [9.601, 8.944, 20.264], [2.573, 9.0, 20.183], [7.929, 2.394, 19.819], [2.648, 0.167, 23.935], [6.225, 6.387, 20.074], [7.903, 5.096, 22.119], [0.905, 7.818, 21.918], [6.15, 2.61, 23.885], [9.651, 3.981, 22.415], [5.642, 0.832, 16.85], [1.298, 5.634, 14.132], [1.02, 0.352, 14.296], [0.088, 1.735, 15.109], [7.511, 7.666, 16.644], [4.944, 2.462, 14.961], [6.062, 2.772, 16.26], [9.143, 1.522, 16.462], [0.87, 8.669, 18.069], [7.686, 2.234, 15.66], [0.889, 9.151, 14.753], [2.586, 1.238, 16.93], [2.752, 6.768, 16.243], [4.36, 7.67, 16.713], [10.406, 8.746, 16.172], [7.76, 6.282, 17.99], [0.984, 4.369, 18.74], [1.246, 2.408, 16.435], [9.03, 7.721, 15.758], [9.787, 10.356, 16.843], [10.465, 5.569, 16.576], [3.381, 9.364, 16.335], [4.523, 8.779, 18.356], [6.256, 4.521, 16.273], [1.585, 5.503, 15.779]]}, "structure_after_r2SCAN": {"cell_angstrom": [10.5, 10.5, 29.0], "elements": "O Si O O O Si Si Si Si O O Si O O Si O O Si O O O Si O O O O O Si Si Si O O O O O Si O Si O Si O O O Si Si O O O Si Si O O Si O Si O O O O O O Si O O Si O O O O O O Si Hf O O Hf O Hf O Hf O O Hf O Hf O O O O O Hf Hf Hf O O Hf O O O Hf O Hf O Hf O O O O Hf Hf Hf Hf O Hf O O O Hf O O O O O Hf O Hf O O O O Hf O O O O Hf O O O O O Hf O O Ga O Ga O Mo Ga O O O O O Ga Ga O O Ga O O O O O O Mo", "tags": "00010110100001111010110111100011010001011100000110011110100001100101011122221121112222111111222122112222111122111222211221212211111221112122221111111111111111111111111", "positions_angstrom": [[9.705, 2.914, 5.139], [5.353, 4.503, 6.55], [2.316, 9.972, 5.664], [6.141, 3.698, 10.447], [0.91, 6.389, 7.48], [9.194, 6.221, 11.662], [5.297, 10.424, 11.526], [0.956, 6.766, 5.881], [1.608, 7.03, 11.5], [6.154, 0.969, 7.746], [7.594, 1.298, 5.578], [10.492, 2.656, 8.29], [0.578, 3.699, 7.194], [7.686, 8.621, 10.149], [4.938, 2.653, 10.744], [1.549, 7.256, 9.883], [2.188, 10.119, 10.081], [9.18, 1.547, 5.916], [5.334, 10.077, 9.932], [6.654, 5.392, 6.171], [1.089, 3.638, 11.515], [2.314, 9.892, 11.686], [1.204, 1.643, 8.668], [1.01, 0.231, 12.372], [8.108, 7.269, 12.336], [5.601, 1.519, 11.703], [9.116, 4.598, 11.891], [7.882, 5.614, 7.176], [3.874, 9.891, 6.201], [2.011, 6.292, 8.666], [0.148, 6.727, 12.066], [6.393, 6.285, 9.803], [5.508, 2.968, 6.033], [2.6, 5.788, 11.792], [10.183, 0.298, 5.566], [0.75, 9.684, 6.13], [4.953, 0.424, 5.498], [7.736, 7.171, 9.441], [9.308, 1.839, 7.514], [2.412, 4.399, 10.976], [10.175, 0.05, 10.051], [3.673, 3.463, 11.314], [0.666, 5.363, 5.058], [6.073, 1.426, 6.18], [3.725, 6.947, 6.363], [9.153, 5.271, 6.332], [5.13, 4.514, 8.171], [2.235, 4.826, 9.389], [10.013, 3.399, 11.237], [10.303, 4.247, 5.873], [4.221, 5.457, 5.906], [9.874, 3.324, 9.62], [0.994, 0.089, 9.087], [8.944, 9.848, 12.206], [6.313, 4.749, 9.257], [3.804, 10.355, 7.765], [9.579, 1.948, 11.856], [2.442, 7.147, 5.427], [4.506, 8.368, 6.126], [0.769, 9.697, 7.763], [0.193, 8.203, 5.664], [7.777, 8.784, 11.782], [6.37, 9.454, 12.262], [7.91, 7.113, 7.827], [4.909, 0.551, 8.715], [2.132, 8.381, 12.159], [7.689, 4.542, 8.398], [4.381, 1.916, 9.406], [3.37, 6.848, 7.959], [3.805, 10.262, 12.11], [9.027, 6.413, 10.06], [10.006, 0.405, 11.62], [0.883, 6.907, 24.051], [0.874, 2.905, 22.483], [0.882, 5.43, 22.667], [4.381, 1.653, 24.064], [1.02, 1.126, 19.363], [2.548, 10.386, 18.816], [2.632, 5.756, 24.483], [0.811, 2.867, 20.395], [5.928, 8.405, 16.49], [9.893, 3.282, 17.324], [6.13, 4.316, 22.957], [6.133, 0.505, 24.49], [0.879, 1.65, 24.063], [7.879, 10.683, 22.669], [6.083, 4.147, 20.795], [2.084, 4.339, 16.114], [2.559, 6.856, 20.336], [4.673, 6.613, 18.556], [6.181, 5.346, 18.973], [4.475, 2.819, 20.368], [7.881, 6.906, 24.054], [4.377, 8.154, 22.476], [0.881, 10.685, 22.662], [9.687, 5.087, 18.797], [2.629, 2.947, 24.438], [7.876, 2.906, 22.478], [2.933, 0.969, 14.4], [9.586, 10.698, 19.271], [6.133, 8.196, 24.431], [7.88, 1.654, 24.062], [4.382, 10.681, 22.675], [2.631, 4.314, 22.962], [9.626, 4.128, 20.777], [9.554, 1.631, 20.685], [3.975, 1.075, 19.566], [9.774, 6.771, 20.082], [6.13, 9.568, 22.959], [9.63, 9.571, 22.948], [6.035, 10.674, 19.258], [3.826, 0.962, 16.108], [7.743, 9.229, 18.782], [4.381, 6.901, 24.058], [2.624, 8.199, 24.429], [9.623, 2.95, 24.44], [7.876, 8.156, 22.469], [0.943, 7.938, 20.346], [2.684, 3.609, 20.854], [9.632, 5.761, 24.481], [4.38, 5.43, 22.668], [7.818, 1.24, 18.949], [9.631, 8.201, 24.419], [4.382, 7.723, 20.364], [4.377, 2.902, 22.478], [2.629, 9.567, 22.954], [5.139, 3.487, 18.516], [6.129, 1.584, 20.705], [7.898, 4.076, 18.877], [6.195, 9.302, 20.837], [7.895, 7.875, 20.312], [9.632, 0.506, 24.479], [6.131, 5.754, 24.482], [9.595, 9.284, 20.786], [2.474, 9.423, 20.699], [7.856, 2.714, 20.383], [2.626, 0.504, 24.482], [6.21, 6.731, 20.586], [7.88, 5.433, 22.666], [0.883, 8.155, 22.465], [6.128, 2.947, 24.433], [9.629, 4.318, 22.962], [5.554, 1.15, 17.365], [0.95, 6.408, 14.618], [1.195, 0.581, 14.55], [0.247, 2.008, 15.226], [7.526, 8.047, 17.202], [4.767, 2.872, 15.56], [6.017, 3.039, 16.758], [9.215, 1.905, 16.324], [0.725, 9.108, 18.536], [7.501, 2.376, 15.945], [0.82, 9.473, 15.154], [2.418, 1.687, 17.243], [2.957, 7.127, 16.442], [4.351, 8.063, 17.262], [10.342, 9.2, 16.611], [7.749, 6.627, 18.492], [0.956, 4.163, 18.928], [1.141, 2.954, 16.83], [9.003, 8.103, 16.253], [9.634, 10.845, 17.206], [10.741, 6.208, 17.35], [3.284, 9.747, 16.953], [4.464, 9.137, 18.941], [6.348, 4.772, 16.82], [1.563, 6.064, 16.142]]}, "run_times": ["melt and quench of 2 cells with the learned potential PET-MAD, 64 runs (167 atoms): 2,276 to 6,122 s each on 4 vCPUs (AMD EPYC, Intel Xeon).", "r²SCAN relaxation, 128 runs (167 atoms): 87 to 890 s each on 16 vCPUs (AMD EPYC, Intel Xeon).", "HSE06 single point, 4 runs (167 atoms): 673 to 1,024 s each on 16 vCPUs (AMD EPYC, Intel Xeon)."]}